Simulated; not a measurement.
{"material": "amorphous SiO₂/largely crystalline HfO₂ with an oxide layer of 75% Nb and 25% Te", "family": "dipole layers between amorphous silica and largely crystalline hafnia", "design": {"dopant": "Te", "codopant": "Nb", "share": 75}, "added_cations_1e14_per_cm2": {"Nb": 5.44, "Te": 1.81}, "method": "Learned potentials made this structure. NEP89 quenched the two films, and PET-MAD relaxed them, and then, with every mass set to 25 u, melted the middle of the stack at 5000 K, held it at 3200 K for 4.5 ps, cooled it to 1400 K in 9 ps and then to 100 K, and relaxed it. r²SCAN at 500 eV (PAW, Γ point, dipole correction) then relaxed it for up to 12 steps, towards 0.12 eV/Å. Atoms tagged 0 stayed where the potentials put them, and those tagged 2 moved as one body. The undoped stacks' and crystalline oxides' values were calculated beforehand in the DFT code, with the same PAW files. A threshold shift is the vacuum step of a blank, which is the same stack with a layer of HfO₂, less this stack's.", "check_against_measurements": "This method missed its check: for six elements, differences between mean shifts were 0.32 V off, where 0.25 was allowed and predicting no change gives 0.44. That supports a large change's direction, and not its size. The other quantities are unchecked. No measured shift was compared for Nb. No measured shift was compared for Te.", "limits": "There is no silicon channel, gate metal or fixed charge, and the layer was put at the interface by hand. The potentials have no explicit long-range electrostatics. PET-MAD's energies favour large dipoles more than r²SCAN's do, so it probably exaggerates differences between layers. The slab's free faces can set its gap. The melt's height is fixed by an assumed volume for each oxide, which the added thickness mostly repeats.", "note": "This is one small glass. Its step scatters from glass to glass by 0.6 to 1.2 V, depending on the layer, so only the mean of many is a prediction. A state's shares are as the DFT code divides it among the atoms, and another division would give other shares.", "zero_of_the_shifts": "The blank only adds HfO₂ to HfO₂, which should shift nothing, yet its vacuum step lies 0.26 ± 0.05 V from that of the stack with no layer, for an unknown cause. So the zero of these shifts is unsure by about that much, and those from the blank were mostly more negative than the measured ones.", "threshold_shift_of_all_cells_V": {"mean": -0.487, "standard_error": 0.064, "cells": 126, "mean_from_the_stack_with_no_layer": -0.21}, "r2SCAN": {"vacuum_step_hafnia_less_silica_eV": -1.991, "slab_gap_eV": 3.49, "highest_filled_state_shares": {"O": 0.96, "Si": 0.03, "Hf": 0.0, "Nb": 0.01, "Te": 0.0}, "lowest_empty_state_shares": {"O": 0.31, "Si": 0.0, "Hf": 0.07, "Nb": 0.62, "Te": 0.01}, "threshold_shift_V": 0.067, "largest_force_left_eV_per_angstrom": 0.066, "dopants": {"Nb": {"effective_coordination_number": 4.58, "oxygen_bond_angstrom": 1.916, "share_of_its_oxygens_on_Si": 0.24, "share_of_its_oxygens_on_Hf": 0.48}, "Te": {"effective_coordination_number": 3.78, "oxygen_bond_angstrom": 1.983, "share_of_its_oxygens_on_Si": 0.0, "share_of_its_oxygens_on_Hf": 0.88}}, "Si_O_Si_bridges": 45, "oxygens_on_one_Si": 6, "O_O_bonds": 0}, "structure_from_the_learned_potentials": {"cell_angstrom": [10.5, 10.5, 30.0], "elements": "O O O O O Si O Si O O O O Si O Si O Si O Si O O O O Si O Si Si Si O Si O O O Si O Si Si O Si Si O O Si O O Si O Si O O O O O O O Si Si O O O O Si O O O O O O Si O O Si O O O O Hf O Hf Hf Hf Hf O O O O O O O Hf O O O O O O Hf O Hf Hf O O O O O O Hf O O O O Hf O Hf O O O Hf O Hf O O O O Hf O O O O O Hf Hf Hf O O Hf Hf O O Hf O Hf Hf Hf Nb O O O O Nb O O O Nb O O O Nb O O Nb O Te O O Nb O O Te O O", "tags": "111010001010100110011111111010010001111111010010001100111010000001000010112111222221212221211121221211112122112121212222221122122212111112112112111111111111111111111111111", "positions_angstrom": [[4.295, 1.759, 10.364], [2.223, 7.852, 10.037], [5.973, 5.869, 11.534], [7.817, 4.798, 8.084], [8.394, 6.778, 16.913], [1.522, 1.25, 6.333], [5.402, 3.393, 7.827], [4.64, 0.647, 6.464], [3.924, 7.238, 14.364], [2.52, 8.545, 5.513], [4.172, 4.724, 9.858], [1.077, 5.396, 6.814], [4.546, 0.388, 9.56], [9.558, 6.74, 8.045], [8.636, 4.002, 6.928], [9.675, 0.982, 9.71], [3.511, 7.4, 12.797], [3.071, 0.876, 6.219], [10.462, 2.067, 8.687], [4.518, 8.365, 12.023], [2.042, 8.089, 12.671], [7.11, 8.247, 11.844], [2.496, 3.172, 11.715], [9.88, 5.487, 11.527], [0.515, 1.545, 11.904], [1.19, 8.114, 11.276], [5.84, 9.254, 11.784], [1.106, 8.886, 6.231], [7.662, 6.817, 9.821], [4.436, 5.568, 5.832], [0.708, 10.421, 5.771], [6.076, 10.289, 12.954], [4.964, 9.688, 5.831], [10.241, 6.297, 6.626], [1.336, 2.779, 5.728], [8.572, 0.438, 14.005], [4.622, 5.029, 11.39], [8.902, 0.249, 12.403], [3.893, 2.377, 11.813], [10.062, 0.415, 11.246], [3.482, 5.922, 12.121], [9.483, 4.97, 10.047], [2.011, 4.146, 6.36], [0.331, 9.483, 11.097], [1.316, 8.785, 7.857], [4.153, 4.334, 8.312], [0.724, 3.024, 9.775], [5.995, 3.208, 6.303], [0.04, 7.7, 5.848], [4.352, 5.691, 7.453], [0.235, 6.831, 11.375], [8.498, 9.491, 14.83], [7.597, 3.036, 6.197], [9.241, 5.176, 5.959], [3.097, 10.167, 9.45], [0.949, 3.007, 11.373], [7.311, 6.725, 11.402], [9.753, 3.099, 7.669], [6.22, 5.306, 15.956], [5.626, 4.54, 5.438], [3.855, 8.33, 7.752], [4.02, 8.399, 6.122], [4.667, 7.1, 5.386], [5.421, 1.825, 5.699], [1.115, 1.322, 7.878], [5.64, 9.967, 10.328], [2.792, 3.655, 7.713], [5.012, 0.698, 8.049], [2.661, 8.774, 8.775], [3.067, 4.83, 5.318], [4.93, 3.607, 12.098], [8.626, 5.834, 9.014], [0.307, 2.202, 17.361], [4.101, 0.325, 18.97], [2.267, 2.026, 24.68], [5.912, 3.241, 20.653], [4.1, 9.621, 20.58], [4.267, 5.525, 19.053], [7.517, 8.424, 24.253], [2.265, 5.838, 23.158], [0.516, 8.425, 24.256], [0.517, 3.174, 24.256], [7.517, 6.951, 22.866], [9.305, 5.669, 21.03], [0.516, 9.676, 22.671], [0.692, 10.448, 18.779], [0.517, 1.703, 22.866], [5.768, 7.279, 24.68], [0.517, 4.426, 22.673], [5.627, 7.065, 19.349], [9.264, 9.718, 24.627], [5.892, 8.441, 20.756], [2.254, 5.328, 21.031], [9.106, 8.393, 20.151], [9.265, 2.026, 24.679], [5.04, 0.086, 15.611], [4.017, 8.424, 24.257], [7.515, 1.701, 22.865], [5.514, 1.858, 19.266], [5.766, 5.838, 23.158], [3.938, 1.298, 12.981], [9.737, 4.869, 18.737], [5.802, 5.716, 21.055], [1.719, 4.593, 18.612], [2.266, 7.277, 24.682], [6.428, 8.038, 15.644], [5.765, 0.588, 23.155], [9.266, 7.277, 24.681], [5.69, 0.42, 21.046], [3.573, 7.887, 19.763], [4.014, 4.424, 22.674], [0.44, 9.368, 20.42], [7.516, 9.675, 22.67], [2.566, 6.582, 18.431], [4.014, 9.674, 22.672], [7.341, 5.922, 18.983], [2.264, 9.719, 24.63], [2.266, 0.589, 23.156], [0.517, 6.952, 22.867], [9.266, 0.589, 23.154], [5.766, 2.028, 24.68], [5.766, 4.47, 24.632], [9.345, 0.314, 20.921], [1.135, 9.964, 15.842], [7.516, 3.173, 24.256], [4.016, 1.702, 22.867], [7.131, 8.69, 18.419], [4.016, 6.95, 22.869], [7.514, 4.425, 22.673], [2.263, 4.469, 24.633], [7.555, 4.508, 20.522], [9.266, 5.838, 23.157], [7.479, 9.637, 20.44], [8.991, 3.05, 20.902], [2.874, 2.016, 17.24], [2.187, 1.381, 19.004], [4.095, 4.364, 20.627], [9.266, 4.467, 24.629], [2.226, 10.495, 20.904], [7.705, 4.792, 17.194], [5.767, 9.719, 24.629], [0.486, 4.422, 20.456], [9.548, 6.926, 18.714], [4.016, 3.173, 24.257], [3.804, 3.431, 16.473], [7.371, 0.873, 19.373], [1.787, 3.916, 15.767], [4.808, 7.484, 17.545], [7.669, 3.286, 18.675], [4.959, 6.706, 15.884], [9.827, 1.179, 14.821], [9.289, 4.221, 16.182], [2.436, 8.041, 17.004], [5.433, 1.084, 14.266], [5.234, 3.135, 17.71], [0.627, 6.282, 17.14], [3.576, 2.582, 19.965], [0.518, 4.216, 16.988], [0.832, 2.5, 20.057], [9.982, 8.571, 17.194], [7.874, 8.694, 16.572], [3.615, 5.423, 16.577], [9.113, 1.852, 19.439], [0.165, 4.224, 12.147], [8.488, 5.956, 12.238], [10.261, 0.563, 16.528], [7.351, 1.451, 14.356], [4.675, 2.872, 14.999], [0.905, 8.011, 15.95], [0.897, 7.501, 19.503], [8.554, 0.137, 17.125]]}, "structure_after_r2SCAN": {"cell_angstrom": [10.5, 10.5, 30.0], "elements": "O O O O O Si O Si O O O O Si O Si O Si O Si O O O O Si O Si Si Si O Si O O O Si O Si Si O Si Si O O Si O O Si O Si O O O O O O O Si Si O O O O Si O O O O O O Si O O Si O O O O Hf O Hf Hf Hf Hf O O O O O O O Hf O O O O O O Hf O Hf Hf O O O O O O Hf O O O O Hf O Hf O O O Hf O Hf O O O O Hf O O O O O Hf Hf Hf O O Hf Hf O O Hf O Hf Hf Hf Nb O O O O Nb O O O Nb O O O Nb O O Nb O Te O O Nb O O Te O O", "tags": "111010001010100110011111111010010001111111010010001100111010000001000010112111222221212221211121221211112122112121212222221122122212111112112112111111111111111111111111111", "positions_angstrom": [[4.164, 1.832, 10.308], [2.17, 7.811, 9.993], [5.978, 5.897, 11.56], [7.817, 4.798, 8.084], [8.59, 7.167, 16.727], [1.522, 1.25, 6.333], [5.402, 3.393, 7.827], [4.64, 0.647, 6.464], [4.141, 7.524, 14.136], [2.52, 8.545, 5.513], [4.177, 4.767, 9.847], [1.077, 5.396, 6.814], [4.539, 0.451, 9.565], [9.558, 6.74, 8.045], [8.636, 4.002, 6.928], [9.663, 0.963, 9.641], [3.567, 7.5, 12.618], [3.071, 0.876, 6.219], [10.462, 2.067, 8.687], [4.518, 8.357, 11.658], [2.1, 8.202, 12.589], [7.112, 8.299, 11.817], [2.437, 3.248, 11.744], [9.863, 5.463, 11.563], [0.59, 1.452, 11.813], [1.168, 8.085, 11.246], [5.832, 9.3, 11.742], [1.106, 8.886, 6.231], [7.651, 6.816, 9.815], [4.436, 5.568, 5.832], [0.708, 10.421, 5.771], [5.884, 10.148, 13.083], [4.964, 9.688, 5.831], [10.241, 6.297, 6.626], [1.336, 2.779, 5.728], [8.619, 0.683, 13.808], [4.625, 5.066, 11.374], [8.84, 0.368, 12.221], [3.828, 2.438, 11.779], [10.066, 0.388, 11.142], [3.482, 5.964, 12.104], [9.499, 5.008, 10.058], [2.011, 4.146, 6.36], [0.243, 9.407, 11.05], [1.316, 8.785, 7.857], [4.153, 4.334, 8.312], [0.692, 3.028, 9.784], [5.995, 3.208, 6.303], [0.04, 7.7, 5.848], [4.352, 5.691, 7.453], [0.312, 6.754, 11.504], [8.694, 9.774, 14.667], [7.597, 3.036, 6.197], [9.241, 5.176, 5.959], [3.138, 10.127, 9.5], [0.909, 2.981, 11.38], [7.307, 6.764, 11.394], [9.753, 3.099, 7.669], [6.436, 5.651, 15.724], [5.626, 4.54, 5.438], [3.855, 8.33, 7.752], [4.02, 8.399, 6.122], [4.667, 7.1, 5.386], [5.421, 1.825, 5.699], [1.115, 1.322, 7.878], [5.725, 10.195, 10.384], [2.792, 3.655, 7.713], [5.012, 0.698, 8.049], [2.661, 8.774, 8.775], [3.067, 4.83, 5.318], [4.908, 3.629, 12.049], [8.626, 5.834, 9.014], [0.386, 2.573, 17.019], [4.258, 0.662, 18.738], [2.441, 2.371, 24.442], [6.092, 3.606, 20.376], [4.274, 9.961, 20.349], [4.438, 5.88, 18.817], [7.69, 8.769, 24.015], [2.439, 6.182, 22.92], [0.69, 8.77, 24.018], [0.691, 3.518, 24.017], [7.691, 7.296, 22.627], [9.481, 6.036, 20.782], [0.69, 10.02, 22.433], [0.863, 10.82, 18.544], [0.691, 2.047, 22.628], [5.941, 7.624, 24.441], [0.691, 4.77, 22.435], [5.798, 7.418, 19.122], [9.438, 10.063, 24.389], [6.067, 8.793, 20.54], [2.434, 5.667, 20.808], [9.281, 8.763, 19.888], [9.439, 2.371, 24.441], [5.134, 0.43, 15.7], [4.191, 8.768, 24.019], [7.689, 2.046, 22.627], [5.65, 2.192, 19.031], [5.94, 6.182, 22.919], [3.882, 1.355, 12.946], [9.93, 5.247, 18.482], [5.97, 6.071, 20.822], [1.903, 5.008, 18.345], [2.44, 7.622, 24.444], [6.603, 8.399, 15.471], [5.939, 0.933, 22.917], [9.44, 7.622, 24.443], [5.852, 0.773, 20.805], [3.759, 8.244, 19.518], [4.188, 4.768, 22.436], [0.606, 9.748, 20.179], [7.69, 10.019, 22.432], [2.779, 6.978, 18.125], [4.188, 10.018, 22.434], [7.492, 6.266, 18.745], [2.438, 10.064, 24.392], [2.439, 0.933, 22.918], [0.69, 7.297, 22.628], [9.44, 0.934, 22.916], [5.94, 2.373, 24.442], [5.939, 4.814, 24.394], [9.508, 0.666, 20.693], [1.265, 10.346, 15.52], [7.69, 3.518, 24.018], [4.19, 2.046, 22.629], [7.254, 9.068, 18.222], [4.19, 7.295, 22.631], [7.688, 4.769, 22.434], [2.437, 4.813, 24.394], [7.727, 4.871, 20.28], [9.44, 6.183, 22.919], [7.65, 9.994, 20.201], [9.185, 3.422, 20.645], [2.97, 2.444, 17.046], [2.369, 1.718, 18.793], [4.269, 4.723, 20.386], [9.44, 4.812, 24.391], [2.4, 10.854, 20.682], [7.932, 5.171, 16.959], [5.94, 10.064, 24.391], [0.67, 4.785, 20.208], [9.791, 7.286, 18.491], [4.19, 3.518, 24.019], [3.993, 3.778, 16.239], [7.537, 1.256, 19.152], [1.977, 4.32, 15.482], [4.948, 7.821, 17.32], [7.894, 3.654, 18.42], [5.18, 7.051, 15.654], [9.842, 1.541, 14.535], [9.51, 4.677, 15.91], [2.605, 8.426, 16.682], [5.42, 1.188, 14.185], [5.415, 3.457, 17.47], [0.814, 6.684, 16.893], [3.761, 2.933, 19.737], [0.729, 4.572, 16.723], [1.037, 2.894, 19.777], [10.176, 8.981, 16.959], [8.045, 9.053, 16.41], [3.83, 5.764, 16.334], [9.252, 2.218, 19.182], [0.039, 4.128, 12.171], [8.48, 6.0, 12.239], [10.377, 0.92, 16.224], [7.322, 1.601, 14.08], [4.792, 3.107, 14.779], [1.049, 8.394, 15.67], [1.104, 7.891, 19.266], [8.689, 0.505, 16.9]]}, "run_times": ["melt and quench of 2 cells with the learned potential PET-MAD, 64 runs (171 atoms): 3,088 to 7,959 s each on 4 vCPUs (AMD EPYC, Intel Xeon).", "r²SCAN relaxation, 128 runs (171 atoms): 127 to 1,144 s each on 16 vCPUs (AMD EPYC, Intel Xeon).", "HSE06 single point, 4 runs (171 atoms): 452 to 833 s each on 16 vCPUs (AMD EPYC, Intel Xeon)."]}